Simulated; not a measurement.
{"formula": "Mn2PtS6", "space_group": "C2/m", "property": "electronic permittivity and Born charges", "method": {"name": "HSE06 perturbation theory, with the ions held, on the structure from r²SCAN+rVV10, in its magnetic order", "program": "dft", "known_error": "In our tests of HSE06 on 15 magnetic insulators, beside four in which it gave no value or didn't finish, the electronic permittivity was typically 6% from the measured one, and no crystal's mean error was much over 10%, except in two compounds of Eu, whose values were 20 and 51% too high, but no tested crystal was made of layers or chains."}, "notes": ["The indices and the reflectance, at normal incidence, hold well below the gap and above the vibrations, and the polarisability is by Clausius and Mossotti's relation. A single permittivity is a mean over directions, and the single index and the reflectance follow from the mean electronic permittivity. The principal indices are listed lowest first, and the birefringence is their spread.", "Tensors have x along a and y in the plane of a and b, and a Born tensor is that of the atom at its site's listed position, with a row for each direction of the field. An element's sites are numbered in the structure's order.", "The structure's stability wasn't tested in HSE06.", "The values leave out spin–orbit coupling.", "The remaining notes are on the crystal's structure and ground state.", "Without a U, the gap in r²SCAN+rVV10 of a compound with moments on an open d shell can be several times too narrow.", "r²SCAN+rVV10 can choose the wrong magnetic order, or give one to a crystal that really has none."], "caution": "Some of these results are doubtful; see the notes after them.", "structure": {"cell": {"a": 15.04, "b": 3.42, "c": 6.907, "beta": 104.62}, "sites": [["Mn", "4i", 0.3313, 0, 0.6645], ["Pt", "2a", 0, 0, 0], ["S", "4i", 0.1639, 0, 0.0993], ["S", "4i", 0.1709, 0, 0.5698], ["S", "4i", 0.4925, 0, 0.7578]], "relaxed_in": "r²SCAN+rVV10", "starting_structure": "a calculated one from the Alexandria database"}, "values": {"electronic_permittivity": 12.5, "refractive_index": 3.53, "principal_refractive_indices": [2.396, 3.936, 4.023], "birefringence": 1.627, "reflectance_below_the_gap": 0.312, "electronic_polarisability_Å3_per_formula_unit": 32.5, "electronic_permittivity_tensor": [[9.95, 0, 4.83], [0, 16.2, 0], [4.83, 0, 11.3]], "born_charges_e": [{"site": "Mn", "mean": 3.12, "tensor": [[2.04, 0, 1.99], [0, 4.72, 0], [1.97, 0, 2.6]]}, {"site": "Pt", "mean": 1.72, "tensor": [[0.88, 0, 1.43], [0, 2.41, 0], [1.22, 0, 1.86]]}, {"site": "S1", "mean": -1.32, "tensor": [[-0.79, 0, -0.77], [0, -2.18, 0], [-0.91, 0, -1.01]]}, {"site": "S2", "mean": -1.57, "tensor": [[-1.07, 0, -0.94], [0, -2.37, 0], [-0.95, 0, -1.27]]}, {"site": "S3", "mean": -1.08, "tensor": [[-0.62, 0, -1.0], [0, -1.38, 0], [-0.72, 0, -1.24]]}]}, "ground_state": {"method": "r²SCAN+rVV10", "program": "dft", "energy_above_hull_meV_per_atom": 20, "magnetic_order": "antiferromagnetic"}, "notes_on_the_results": {"notes": ["Light that passes straight through the layers has indices of 3.936 and 4.023, which differ by 0.087.", "Where the gap without exact exchange is narrow or closed, as it is here, HSE06's electronic permittivity can be far off."]}, "run_times": {"this_property": ["HSE06 single point (18 atoms, 40 k-points, spin-polarised): 2.2 min on 16 vCPUs (Intel Xeon).", "HSE06 DFPT permittivity and Born charges with their ground state (18 atoms, 40 k-points, further k-points of its own for the field's response, spin-polarised): 16 min on 32 vCPUs (AMD EPYC).", "Together these used 9.2 vCPU-hours."]}}